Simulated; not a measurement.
{"formula": "TiNbCAs", "space_group": "P-6m2", "property": "electric field gradients and quadrupole couplings", "method": {"name": "r²SCAN", "program": "dft", "known_error": "In our tests on 74 crystals, 83 quadrupole couplings of various elements lay typically 10% from the measured ones, and within 25% four times in five, though small ones can be far off."}, "notes": ["The gradients are for atoms at rest. Vzz is the tensor's principal value of largest size. A coupling is the size of eQVzz/h, for the isotope's tabulated quadrupole moment Q (Stone, IAEA, INDC(NDS)-0833, 2021). A site's number counts its element's sites in the structure's order."], "caution": "Some of these results are doubtful; see the notes after them.", "structure": {"cell": {"a": 3.274, "c": 11.861}, "sites": [["Ti", "2g", 0, 0, 0.3493], ["Nb", "2h", "1/3", "2/3", 0.1565], ["C", "2i", "2/3", "1/3", 0.2575], ["As", "1a", 0, 0, 0], ["As", "1d", "1/3", "2/3", 0.5]], "relaxed_in": "r²SCAN", "starting_structure": "a calculated one from the Open Quantum Materials Database"}, "values": {"sites": {"Ti": {"Vzz_1e21_V_per_m2": 0.24, "asymmetry": 0.0, "isotope": "49Ti", "quadrupole_coupling_size_MHz": 1.4, "highest_NQR_line_MHz": 0.301}, "Nb": {"Vzz_1e21_V_per_m2": 0.06, "asymmetry": 0.0, "isotope": "93Nb", "quadrupole_coupling_size_MHz": 0.439, "highest_NQR_line_MHz": 0.073}, "C": {"Vzz_1e21_V_per_m2": 0.17, "asymmetry": 0.0}, "As1": {"Vzz_1e21_V_per_m2": -4.41, "asymmetry": 0.0, "Vzz_axis": "along c", "isotope": "75As", "quadrupole_coupling_size_MHz": 33.2, "highest_NQR_line_MHz": 16.6}, "As2": {"Vzz_1e21_V_per_m2": -7.44, "asymmetry": 0.0, "Vzz_axis": "along c", "isotope": "75As", "quadrupole_coupling_size_MHz": 55.9, "highest_NQR_line_MHz": 28.0}}}, "ground_state": {"method": "r²SCAN", "program": "dft", "energy_above_hull_meV_per_atom": 3, "magnetic_order": "none"}, "notes_on_the_results": {"notes": ["By Löwdin's projections, As1's p orbital along the axis of Vzz holds 1.28 electrons, and the two across it 1.19 each on average; As2's p orbital along the axis of Vzz holds 1.36 electrons, and the two across it 1.24 each on average. These counts move charge from anions to cations, so they compare only between sites with like neighbours, and to about 0.03 electron. In our tests an imbalance of under 0.2 electron followed the gradient poorly.", "At Ti, Nb and C, a coarser mesh of k-points may change the gradient by up to a quarter, or by 0.04 × 10²¹ V/m² where it is small."]}, "run_times": {"this_property": ["r²SCAN single point with electric field gradients (8 atoms, 4,375 k-points): 16 s on 16 vCPUs (AMD EPYC).", "r²SCAN single point with electric field gradients (8 atoms, 2,166 k-points): 35 s on 4 vCPUs (AMD EPYC).", "r²SCAN single point (8 atoms, 1,125 k-points): 27 s on 4 vCPUs (AMD EPYC).", "Together these used 8.4 vCPU-minutes."]}}